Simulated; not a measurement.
{"formula": "Rb2BaHgCl6", "space_group": "P2_1/c", "property": "electric field gradients and quadrupole couplings", "method": {"name": "r²SCAN+rVV10", "program": "dft", "known_error": "These runs use's own PAW data, which differ from the ground state's."}, "notes": ["The gradients are for atoms at rest. Vzz is the tensor's principal value of largest size. A coupling is the size of eQVzz/h, for the isotope's tabulated quadrupole moment Q (Stone, IAEA, INDC(NDS)-0833, 2021). A site's number counts its element's sites in the structure's order.", "Spin–orbit coupling is left out, which can move the gradients at and beside Hg. In our tests it moved some heavy elements' by next to nothing, and Bi's in Bi₂Se₃ by over half.", "We haven't compared a gradient at Hg with measurement, so the known error doesn't cover it.", "The remaining notes are on the crystal's structure and ground state.", "The gap of a halide in r²SCAN+rVV10 is typically 25 to 35% too narrow, by our tests."], "caution": "Some of these results are doubtful; see the notes after them.", "values": {"sites": {"Rb": {"Vzz_1e21_V_per_m2": -2.14, "asymmetry": 0.31, "isotope": "87Rb", "quadrupole_coupling_size_MHz": 6.92, "highest_NQR_line_MHz": 3.51}, "Ba": {"Vzz_1e21_V_per_m2": 1.31, "asymmetry": 0.84, "isotope": "137Ba", "quadrupole_coupling_size_MHz": 7.46, "highest_NQR_line_MHz": 4.15}, "Hg": {"Vzz_1e21_V_per_m2": 4.49, "asymmetry": 0.43, "Vzz_axis": "at 87° to its shortest bond (to Cl)", "isotope": "201Hg", "quadrupole_coupling_size_MHz": 42.0, "highest_NQR_line_MHz": 21.7}, "Cl1": {"Vzz_1e21_V_per_m2": 9.17, "asymmetry": 0.12, "isotope": "35Cl", "quadrupole_coupling_size_MHz": 18.1, "highest_NQR_line_MHz": 9.08}, "Cl2": {"Vzz_1e21_V_per_m2": 8.63, "asymmetry": 0.05, "isotope": "35Cl", "quadrupole_coupling_size_MHz": 17.0, "highest_NQR_line_MHz": 8.53}, "Cl3": {"Vzz_1e21_V_per_m2": 7.74, "asymmetry": 0.14, "isotope": "35Cl", "quadrupole_coupling_size_MHz": 15.3, "highest_NQR_line_MHz": 7.67}}}, "structure": {"cell": {"a": 7.419, "b": 7.971, "c": 12.985, "beta": 123.65}, "sites": [["Rb", "4e", 0.2826, 0.0805, 0.7531], ["Ba", "2a", 0, 0, 0], ["Hg", "2d", 0.5, 0, 0.5], ["Cl", "4e", 0.1608, 0.0302, 0.2688], ["Cl", "4e", 0.2566, 0.68, 0.0525], ["Cl", "4e", 0.3849, 0.2084, 0.0569]], "relaxed_in": "r²SCAN+rVV10", "starting_structure": "a calculated one from the Alexandria database"}, "ground_state": {"method": "r²SCAN+rVV10", "program": "dft", "energy_above_hull_meV_per_atom": 69, "magnetic_order": "none"}, "notes_on_the_results": {"notes": ["Where the asymmetry is near 1, Vzz's sign and axis say little."]}, "run_times": {"this_property": ["r²SCAN+rVV10 single point with electric field gradients (20 atoms, 72 k-points): 22 s on 4 vCPUs (Intel Xeon)."]}}